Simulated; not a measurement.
{"step": "O2* → 2 O*", "face": "CoSi(100)", "about": "Part of a network of reactions for the thermal atomic layer deposition of CoSi on itself. The slab was cut from the crystal at rev-vdW-DF2's lattice (a = 4.419 Å), and is 7.5 Å thick, with its lowest 50% of atoms held and Co and Si outermost. In rev-vdW-DF2 it had the lowest surface energy, by only 1 to 3%, of 29 endings of 6 low-index faces that aren't polar, each in its smallest cell, at chemical potentials midway between those of the film's equilibria with its two neighbouring solids. In rev-vdW-DF2's tests of this slab with Cl, CO and an adatom, a finer k-mesh than the energies' moved an energy of adsorption by up to 0.008 eV (0.5%), a wider cell (where the site was the same) by 0.005 eV (0.3%), and more held layers by 0.01 eV (0.7%), where the percentages are of those energies' mean size. The clean slab has no moment in rev-vdW-DF2, but r²SCAN+rVV10 has a magnetic state that is 20 meV an atom lower, which isn't used.", "method": "Plane-wave PAW DFT in our DFT code. rev-vdW-DF2 made the structures and vibrations, from starts that learned potentials proposed, and r²SCAN+rVV10, optB88-vdW and RPBE are single points on those structures. optB88-vdW is close kin to rev-vdW-DF2, so their agreement shows little, and RPBE has no dispersion, so it binds large fragments too weakly. A star marks what is adsorbed. Each fragment is alone in its cell on a clean face, where a film that grows is crowded and rough. Energies are electronic, with no zero-point energy unless they say so. The slab is Co48Si48, with its lowest 48 atoms held, in a cell of 1.17 nm² by 22.5 Å, with a dipole correction. Its k-mesh is 2×2 shifted for structures and 3×3 for energies, which are extrapolated from a Gaussian smearing of 0.2 eV. Each energy had a search for lower electronic states. rev-vdW-DF2's also tested for a magnet, and the other methods have spin only where it found one. Wavenumbers are with the slab held still, so by the reduced mass the stretch of a bond to one of its atoms is too low, by up to about half where that atom is much the lighter. Reactants and products are each at their lowest found, and apart, from runs that aren't among those timed here. For a metal complex that any cycle doses, a whole silane, H2, O2, O3 and N2O, that is only among the forms in which it lands from the gas. Free molecules and solids were relaxed in rev-vdW-DF2 too, in cells and meshes of their own, and each method has one cutoff for them and the slab. Atoms count as bonded within 1.22 times the sum of their covalent radii plus 0.1 Å, and hollows of different stacking aren't told apart.", "search": "The learned potential PET-MAD began 18 scans and 40 guesses with the bonds half made, and refined the lowest, which it also tried at 24 other places. Another learned potential climbed from 32 copies of the lowest tops. DFT tried 2 of the lowest paths, and a lower one may exist. Moves between sites and conformers are taken to be faster than the step. One calculator jumped between all these structures, which is the likely cause of any warning on its trajectory's energy.", "known_errors": ["Against 15 barriers of small molecules on Ru, Rh, Ir and NiAl, derived from measurements (three are those of functionals that match molecular beams, one of them RPBE), the mean absolute error was 0.41 eV (46% of the mean size) in rev-vdW-DF2, 0.50 (55%) in r²SCAN+rVV10, 0.35 (39%) in optB88-vdW and 0.16 (18%) in RPBE. On average rev-vdW-DF2 put the 7 from the gas 0.56 eV (77%) too low, the 5 splittings on the surface 0.29 eV (31%) too low and the 3 recombinations 0.28 eV (22%) too high. In rev-vdW-DF2, 29 differences between them of over 0.2 eV (0.87 on average) were 58% off, and 86% had the right sign. So rev-vdW-DF2 missed our pass mark (0.2 eV and 25%, with differences under 50% off and 85% right in sign). RPBE met it. Trends between faces are barely tested. No measured case had a halogen, a precursor or a large ligand, or was on Mo or a silicide.", "A random 162 steps were searched again on PET-MAD alone, about three times as hard and from another seed. In rev-vdW-DF2 its top was over 0.1 eV lower (about 14% of a typical barrier) in 24, and that much higher in 11. Only 10 of the lower ones were converged saddles that lead to the products, and those were at most 0.5 eV lower.", "As a test of the program alone, VASP made r²SCAN+rVV10 single points on the same structures for 1099 steps of smaller fragments without spin. Its barriers differed from our DFT code's by a mean 0.004 eV (0.6% of their mean size), and by at most 0.03."], "outcome": "The top is a saddle that was converged on DFT's forces, with a negative curvature along its mode. DFT relaxations from its two sides gave the structures before and after it. Those could stop at 0.05 eV/Å, so either may be a shelf and no true minimum.", "top_above_the_reactants_eV": {"rev-vdW-DF2": 0.12, "r²SCAN+rVV10": 0.22, "optB88-vdW": 0.09, "RPBE": 0.08, "range": "0.14 eV, 110% of their mean size (0.13 eV without RPBE)"}, "top_above_the_free_molecule_eV": {"rev-vdW-DF2": -2.21, "r²SCAN+rVV10": -2.06, "optB88-vdW": -2.31, "RPBE": -1.6, "range": "0.71 eV, 35% of their mean size (0.25 eV without RPBE)", "signs": "agree"}, "reaction_energy_eV": {"rev-vdW-DF2": -3.42, "r²SCAN+rVV10": -3.6, "optB88-vdW": -3.52, "RPBE": -3.13, "range": "0.47 eV, 14% of their mean size (0.18 eV without RPBE)", "signs": "agree"}, "rates": {"about": "By transition-state theory, at kT/h over the highest in free energy of the top and the two sides, with no tunnelling, diffusion or count of equivalent paths. Where two fragments meet, a constant is per site, and is to be multiplied by both coverages. The adsorbate's atoms vibrate harmonically on a rigid slab, with imaginary modes and those under 50 cm⁻¹ raised to that, which understates the entropy of what is loosely bound.", "°C": [200, 300, 400], "forward": {"rev-vdW-DF2_zero_point_change_to_the_top_eV": -0.03, "rev-vdW-DF2_prefactor_over_the_top_at_300_°C_per_s": "1.0e+13", "log10_rate_constant_per_s": {"rev-vdW-DF2": [12.1, 12.3, 12.4], "r²SCAN+rVV10": [10.9, 11.3, 11.6], "optB88-vdW": [12.4, 12.5, 12.6], "RPBE": [12.5, 12.6, 12.7], "range": [1.6, 1.3, 1.1], "range_without_RPBE": [1.5, 1.2, 1.0]}}, "backward": {"rev-vdW-DF2_zero_point_change_to_the_top_eV": -0.04, "rev-vdW-DF2_prefactor_over_the_top_at_300_°C_per_s": "3.3e+13", "log10_rate_constant_per_s": {"rev-vdW-DF2": [-23.7, -17.2, -12.6], "r²SCAN+rVV10": [-26.8, -19.7, -14.8], "optB88-vdW": [-24.5, -17.8, -13.1], "RPBE": [-20.2, -14.3, -10.1], "range": [6.6, 5.4, 4.7], "range_without_RPBE": [3.1, 2.5, 2.2]}}, "from_the_gas": {"about": "Of an ideal gas that is trapped at every collision, and then either leaves or takes this step, on 15 sites a nm².", "collisions_per_site_and_s_at_10_Pa": [14000.0, 13000.0, 12000.0], "log10_chance_per_collision": {"rev-vdW-DF2": [0.0, 0.0, 0.0], "r²SCAN+rVV10": [0.0, 0.0, 0.0], "optB88-vdW": [0.0, 0.0, 0.0], "RPBE": [0.0, 0.0, 0.0], "range": [0.0, 0.0, 0.0], "range_without_RPBE": [0.0, 0.0, 0.0]}}}, "in_rev-vdW-DF2": {"apart": {"O2*": "O to 1 Si; O to 1 Co", "O*": "O to 1 Co and 2 Si"}, "along_the_path": {"before": {"eV_against_the_top_on_the_structures_mesh": -0.12, "parting_O1–O2_Å": 1.47, "bonded": "O to 1 Co; O to 1 Si"}, "top": {"eV_against_the_top_on_the_structures_mesh": 0.0, "parting_O1–O2_Å": 1.75, "bonded": "O to 1 Co; O to 1 Si"}, "after": {"eV_against_the_top_on_the_structures_mesh": -3.47, "parting_O1–O2_Å": 2.79, "bonded": "O to 1 Co and 1 Si; O to 1 Co and 2 Si"}}, "at_the_top": {"bonds_to_the_slab_Å": {"O1–Co(s)": [1.7], "O2–Si(s)": [1.65]}, "bader_charge_e": -1.42, "bader_charges_e": {"O1": -0.48, "O2": -0.94}, "work_function_eV": {"clean": 4.79, "with_it": 5.42}, "d_band_centre_of_the_bonded_atoms_when_clean_eV": -1.05, "largest_move_of_a_slab_atom_Å": 0.26, "wavenumbers_cm-1": "353i 112 161 227 580 678", "structure_Å": "O1 0.00 0.00 1.74; O2 -1.55 0.80 1.78; Co(s) 0.64 -0.17 0.17; Si(s) -1.61 0.99 0.14"}}, "doubts": ["Some of these results are doubtful; see the notes after them."], "notes_on_the_results": {"doubts": ["On PET-MAD the molecule broke as it landed in 18 of 40 tries, so it probably also has a faster way to split than this one."]}, "run_times": ["a search for a fragment's poses with the learned potential PET-MAD (98 atoms): 470 s on 16 vCPUs (AMD EPYC).", "a search for a step's saddles with the learned potential PET-MAD (98 atoms): 1,449 s on 16 vCPUs (AMD EPYC).", "rev-vdW-DF2 search for a saddle and its ends in our DFT code, with the learned potential PET-MAD choosing the steps, 2 runs (98 atoms): 839 to 3,013 s each on 16 vCPUs (AMD EPYC).", "rev-vdW-DF2 relaxation of a slab in our DFT code (96 atoms): 26 s on 16 vCPUs (AMD EPYC).", "rev-vdW-DF2 single point on a slab in our DFT code, with a search for lower electronic states, 3 runs (96 to 98 atoms): 20 to 454 s each on 16 vCPUs (AMD EPYC).", "r²SCAN+rVV10 single point on a slab in our DFT code, with a search for lower electronic states, 2 runs (96 to 98 atoms): 140 to 178 s each on 16 vCPUs (AMD EPYC).", "optB88-vdW single point on a slab in our DFT code, with a search for lower electronic states, 2 runs (96 to 98 atoms): 38 to 60 s each on 16 vCPUs (AMD EPYC).", "RPBE single point on a slab in our DFT code, with a search for lower electronic states, 2 runs (96 to 98 atoms): 33 to 47 s each on 16 vCPUs (AMD EPYC).", "searches for saddles and their ends with a learned potential, and not DFT (98 atoms): 14 s on one shared H100.", "rev-vdW-DF2 force constants of an adsorbate by finite differences in our DFT code (98 atoms): 240 s on 16 vCPUs (AMD EPYC)."]}